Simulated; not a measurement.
{"formula": "Cu8O7", "space_group": "I-4m2", "property": "Bader charges", "method": {"name": "r²SCAN+U (U = 3 eV on Cu), with Bader's analysis of the density", "program": "our DFT code", "known_error": "In our tests on over 100 crystals, our DFT code's and VASP's mean charges of an element differed by 0.01 e in the median, and by about 0.3 e at most, in perchlorates, where our DFT code's match a calculation with all the electrons."}, "notes": ["Sites are numbered by element in the order of the structure's list, and are given only where an element's atoms differ by 0.05 e or more.", "A Bader charge is not an oxidation state: in a salt it's usually smaller, and in an alloy it also counts how the atoms share the space.", "Our own script averages the atoms' charges, and gives any maximum of the density on a bond between two like atoms of a non-metal or metalloid to those atoms.", "Electrons between the atoms, as in an electride, count as an atom's unless the density has a maximum there.", "The remaining notes are on the crystal's structure and ground state.", "r²SCAN+U can choose the wrong magnetic order, or give one to a crystal that really has none."], "caution": "The crystal's structure or ground state is in some doubt; see the notes after the results.", "values": {"mean_charges_e": {"Cu": 0.95, "O": -1.09}, "charges_of_unlike_sites_e": {"Cu1": 0.79, "Cu2": 1.12, "O1": -1.01, "O2": -1.1, "O3": -1.13, "O4": -1.09, "O5": -1.11}, "mean_basin_volumes_Å3": {"Cu": 11.5, "O": 11.0}}, "structure": {"cell": {"a": 5.762, "c": 10.156}, "sites": [["Cu", "8i", 0.2537, 0, 0.1338], ["Cu", "8i", 0.2533, 0, 0.621], ["O", "2a", 0, 0, 0], ["O", "2b", 0, 0, 0.5], ["O", "2c", 0, 0.5, 0.25], ["O", "4e", 0, 0, 0.2535], ["O", "4f", 0, 0.5, 0.5134]], "relaxed_in": "r²SCAN+U (U = 3 eV on Cu)", "starting_structure": "a calculated one from the Alexandria database"}, "ground_state": {"method": "r²SCAN+U", "program": "our DFT code", "energy_above_hull_meV_per_atom": 98, "magnetic_order": "ferrimagnetic", "kind_of_order_is_decided_in_this_method": false}, "notes_on_the_results": {"notes": ["The remaining notes are on the crystal's structure and ground state.", "Another structure of this formula, one from the Materials Project in space group Cm, lies 10 meV per atom below the crystal.", "In its magnetic order, a distortion strains the crystal by up to 2.5% and shifts atoms by up to 0.07 Å, which is averaged out in the structure that is given.", "The crystal comes out as a metal with its U, which suits insulators: a U favours moments, and an order of charges or orbitals that would open a gap can be missed."]}, "run_times": {"this_property": ["Our DFT code, r²SCAN+U single point with Bader charges (15 atoms, 600 k-points, spin-polarised): 96 s on 16 vCPUs (AMD EPYC)."]}}